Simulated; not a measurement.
{"formula": "C2H4K2N2O5", "space_group": "P2_1/c", "property": "point defect", "of": {"defect": "O vacancy", "site": ["O", "4e", 0.2665, 0.5366, 0.2054]}, "method": {"name": "r²SCAN+rVV10 supercell at one k-point, searched from several starting structures in PBEsol, corrected for its size, and set against HSE06's band edges", "program": "VASP 6.6.1, with our DFT code for the band edges and the permittivity, and pydefect 0.10.1 for the correction", "known_error": "Seven anion vacancies' levels were 0.6 eV from measured ones on average; formation energies were 0.5 eV off for Schottky and Frenkel pairs, nearly all in halides, and a like calculation of neutral oxygen vacancies was 0.8 eV off."}, "notes": ["Charges from +2 to −2 were calculated, in a supercell of 120 atoms whose images lie 8.5 Å apart. There, at one mean-value k-point, away from Γ, VASP relaxed nine defect structures with PBEsol, and then, with r²SCAN+rVV10, the best at each charge that the defect held. A relaxation stops, often at its first step in the second functional, once it is predicted to gain under 4 meV more in the first or 8 meV in the second, and that gain is counted. One that runs out of steps may have up to 50 meV left. The size correction (after Kumagai and Oba) uses a static permittivity of 4.5 to 5.5 by axis. Of three sites it is on the one that is lowest at a charge of 0, by 0.79 and 2.38 eV in PBEsol. Its other charges were started only there, and on another site its levels may differ. Of the five sites that O has, only three were calculated.", "The remaining notes are on the crystal's structure and ground state.", "The gap in r²SCAN+rVV10 is typically 20 to 30% too narrow, by our tests."], "caution": "Some of these results are doubtful; see the notes after them.", "structure": {"cell": {"a": 7.73, "b": 13.367, "c": 7.045, "beta": 109.96}, "sites": [["K", "4e", 0.1192, 0.0286, 0.3225], ["K", "4e", 0.1868, 0.7376, 0.22], ["C", "4e", 0.1841, 0.1896, 0.7397], ["C", "4e", 0.3493, 0.1236, 0.8556], ["O", "4e", 0.0381, 0.1482, 0.6319], ["O", "4e", 0.1916, 0.595, 0.5137], ["O", "4e", 0.2086, 0.2176, 0.2639], ["O", "4e", 0.2665, 0.5366, 0.2054], ["O", "4e", 0.4444, 0.6596, 0.0305], ["N", "4e", 0.2594, 0.5067, 0.5222], ["N", "4e", 0.2959, 0.0199, 0.8635], ["H", "4e", 0.4089, 0.1508, 1.0101], ["H", "4e", 0.4176, 0.6055, 0.1094], ["H", "4e", 0.4524, 0.1261, 0.7814], ["H", "4e", 0.4279, 0.1806, 0.3941]], "relaxed_in": "r²SCAN+rVV10", "starting_structure": "a measured one from the Crystallography Open Database"}, "values": {"host_band_gap_eV": 4.5, "stable_charges": [0], "transition_levels": [], "formation_energy_with_fermi_level_at_valence_band_top_eV": {"+1": -0.93, "0": -1.17}, "formation_energy_with_fermi_level_in_mid_gap_eV": -1.17, "growth_for_these_energies": {"chemical_potentials_from_elements_at_0_K_eV": {"O": -2.31}, "in_equilibrium_with": ["the phases into which the crystal would decompose, in its place", "solid K₂CO₃ from the Materials Project", "solid KHCO₃ from the Materials Project", "solid NH₄CH₂O₂N from the Materials Project", "solid K₂C₃O₃N₃H"]}}, "ground_state": {"method": "r²SCAN+rVV10", "program": "our DFT code", "energy_above_hull_meV_per_atom": 331, "magnetic_order": "none"}, "notes_on_the_results": {"notes": ["Its formation energy is below zero at every Fermi level, so either the crystal takes up this defect in bulk, or a competing phase that would limit it isn't listed.", "Aligned by the mean electrostatic potential, HSE06's valence-band top lies 0.56 eV below r²SCAN+rVV10's, and its conduction-band bottom 0.50 eV above r²SCAN+rVV10's, whose gap is 3.44 eV with the supercell's settings. Unless it is said below, a deep level stays put while those edges move, so its depth changes by that edge's shift.", "The defect is neutral at every Fermi level, with no level in the gap. No positive state was found to be stable in the gap (though the crossing (+1/0) lies only 0.24 eV inside the valence band).", "At a charge of 0, its nearest N (at first 1.30 Å away) moves about 0.25 Å inwards.", "By these energies the crystal can't form from H₂, N₂ and O₂ at 1000 K and 1 bar (−0.71 eV for H, −1.03 eV for N and −1.10 eV for O), so, of the growths that its competing phases allow, the one that needs the least of those gases is taken, whether or not it is the best. These energies put the crystal 329 meV per atom above its competing phases of other formulas, so it is taken as level with them, which narrows the chemical potentials' range or fixes them.", "No growth is in equilibrium with so unstable a crystal. Its own atoms' chemical potentials are on average 0.33 eV higher than those that are used, and one element's may be many times that, which would shift the formation energies, but not the levels.", "At a charge of +1, where it isn't stable, the last carriers may be the band's own, which only so small a cell holds near the defect. HSE06 often makes so wide a gap too narrow, by a few tenths of an eV or, in the widest, by over 2 eV, so levels may lie further from one edge or both than is given, and one just inside the true gap may be missed. The edges' error also passes into the formation energies of charged states, and of those with a shallow or localised carrier."]}, "run_times": {"this_property": ["Our DFT code, r²SCAN single point, 2 runs (60 atoms): 10 s (20 k-points) and 21 s (60 k-points) on 16 vCPUs (AMD EPYC).", "Our DFT code, r²SCAN single point with band energies, 3 runs (60 atoms): from 14 s (32 k-points, bands at 4 k-points) to 28 s (20 k-points, bands at 81 k-points) on 16 vCPUs (AMD EPYC), summing to 67 s.", "Our DFT code, HSE06 single point with band energies (60 atoms, 10 k-points, bands at 2 k-points): 2.9 min on 32 vCPUs (AMD EPYC).", "Our DFT code, r²SCAN DFPT Γ-point phonons, permittivity and Born charges with their ground state (60 atoms, 20 k-points, further k-points of its own for the field's response): 3.7 min on 16 vCPUs (AMD EPYC).", "pydefect, finite-size charge corrections, 7 runs: 2 to 4 s each on 4 vCPUs (AMD EPYC), summing to 20 s.", "Its runs, timed or not, include those on the perfect crystal, and any on an element, but not those behind its hull of competing phases."]}}